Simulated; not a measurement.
{"formula": "SnGeO4", "space_group": "I4_1md", "property": "point defect", "of": {"defect": "Ho on Sn's site"}, "method": {"name": "HSE06 supercell at one k-point, with the atoms held where r²SCAN left them after a search in PBEsol, and corrected for its size, with the 4f electrons of Ho held in the core, as many as Ho³⁺ has", "program": "VASP 6.6.1, with our DFT code for the band gap and the permittivities, and pydefect 0.10.1 for the correction", "known_error": "This sort of defect wasn't checked systematically, but donors' levels deeper than 0.1 eV were 0.3 eV from measured ones on average, and anion vacancies' 0.5 eV; any level at which the 4f shell of Ho gains or loses an electron is missing, and so is any charge that needs one; it binds localised holes less deeply than our study in r²SCAN, by up to 2 eV in the widest gaps."}, "notes": ["Charges from +1 to −1 were calculated, in a supercell of 96 atoms whose images lie 11.0 Å apart. There, at one mean-value k-point, away from Γ, VASP relaxed nine defect structures with PBEsol, and then, with r²SCAN, the best at each charge that the defect held. A relaxation stops, often at its first step in the second functional, once it is predicted to gain under 4 meV more in the first or 8 meV in the second, and that gain is counted. One that runs out of steps may have up to 50 meV left. The size correction (after Kumagai and Oba) uses a static permittivity of 10.1 to 17.8 by axis.", "VASP then ran HSE06 on three of the defect's structures and on the perfect cell, with the atoms held. Those are the states that were stable in r²SCAN or might become so, and the hybrid hasn't tested any other charge. The valence-band top is the perfect cell's highest level, moved by r²SCAN's step from its k-point to the true top, and the gap of 3.1 eV is HSE06's by our DFT code. These values leave out spin–orbit coupling, which hardly changes the ground state's gap.", "The 4f electrons of Ho are held in the core, so any band edge, level or trapping that they would bring is left out.", "This Ho has no valence electron left to give once the defect's charge is −1, so at +1 the further holes are on the host's atoms. Only the nearest neighbours are listed, so longer bonds may be left out.", "The remaining notes are on the crystal's structure and ground state.", "The gap of an oxide of Zn, Cd, In or tetravalent Sn in r²SCAN is often half the real one."], "caution": "Some of these results are doubtful; see the notes after them.", "values": {"host_band_gap_eV": 3.06, "stable_charges": null, "transition_levels": [{"charges": "+1/0", "above_valence_band_eV": null, "below_conduction_band_eV": null}, {"charges": "0/-1", "above_valence_band_eV": null, "below_conduction_band_eV": null}]}, "structure": {"cell": {"a": 6.506, "c": 6.074}, "sites": [["Sn", "4a", 0, 0, 0], ["Ge", "4a", 0, 0, 0.497], ["O", "8b", 0, 0.1902, 0.2671], ["O", "8b", 0, 0.1944, 0.7327]], "relaxed_in": "r²SCAN", "starting_structure": "a calculated one from the Alexandria database"}, "ground_state": {"method": "r²SCAN", "program": "our DFT code", "energy_above_hull_meV_per_atom": 50, "magnetic_order": "none"}, "notes_on_the_results": {"notes": ["As the Fermi level rises through the gap, the defect's charge seems to go from +1 to 0, then −1. (+1/0) isn't settled: at a charge of 0, the study in r²SCAN, with self-interaction taken out, traps its hole, and the hybrid binds it less than that study does, and by under 0.6 eV if at all, on a structure from that study. The charge of +1 may not be stable at all, since the state at a charge of 0 may lie lower. (0/−1) isn't settled: at a charge of 0, the study in r²SCAN, with self-interaction taken out, traps its hole, and the hybrid binds it less than that study does, and by under 0.6 eV if at all, on a structure from that study. Whatever that state's energy, the charges +1 and −1 cross 0.25 eV above the valence-band top and 2.81 eV below the conduction-band bottom, so the acceptor level is at least that deep.", "Counting from the valence-band top, the study from r²SCAN's energies, in the same gap, has (0/−1) at 0.84 eV. That study's energy at a charge of 0 isn't plain r²SCAN's, whose self-interaction tends to spread a carrier. The trapped hole's energy is taken from its orbital, as calculated in the same structure without that carrier.", "At a charge of −1, it has 6 O at 2.11 to 2.19 Å, where Sn had 6 O at 2.02 to 2.06 Å. At a charge of +1, it has 6 O at 2.09 to 2.34 Å, where Sn had 6 O at 2.02 to 2.06 Å, and one O atom has moved 0.8 Å off its site, and two O have formed a bond of 1.53 Å.", "At a charge of +1, HSE06 leaves a force of 1.2 eV/Å, net of any in the perfect cell, on an atom, so that state might gain up to some tenths of an eV by relaxing. With self-interaction taken out, the study in r²SCAN traps a hole 0.84 eV from the valence-band top, at a charge of 0. Methods can differ by half an eV or more on such a carrier, even on one structure.", "These further numbers aren't settled. A state at a charge of 0 isn't counted, since a carrier is bound less than in r²SCAN with its self-interaction taken out. If it is counted, then by HSE06's own states, at +1, 0 and −1, (+1/0) lies 0.05 eV above the valence-band top, and (0/−1) lies 0.44 eV above the valence-band top.", "No starting structure put a second hole into the first one's distortion, so a state with two may lie lower than any here, which would deepen its level or add one.", "HSE06 often makes so wide a gap too narrow, by a few tenths of an eV or, in the widest, by over 2 eV, so levels may lie further from one edge or both than is given, and one just inside the true gap may be missed."]}, "run_times": {"this_property": ["Our DFT code, r²SCAN single point (12 atoms, 4×4×4 k-mesh): 8 s on 4 vCPUs (AMD EPYC).", "Our DFT code, HSE06 single point (12 atoms, 4×4×4 k-mesh): 16 s on 16 vCPUs (AMD EPYC).", "Our DFT code, r²SCAN single point with band energies (12 atoms, 192 k-points, bands at 4 k-points): 11 s on 4 vCPUs (AMD EPYC).", "Our DFT code, r²SCAN DFPT Γ-point phonons, permittivity and Born charges with their ground state (12 atoms, 5×5×5 k-mesh, further k-points of its own for the field's response): 35 s on 16 vCPUs (AMD EPYC).", "pydefect, finite-size charge corrections, 18 runs: 2 to 3 s each on 4 vCPUs (Intel Xeon), summing to 37 s.", "Its runs, timed or not, include those on the perfect crystal, and the semilocal search for the defect's structures."]}}